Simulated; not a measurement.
{"formula": "Ti2PSe", "space_group": "R3m", "property": "plasma frequency and Fermi velocity", "method": {"name": "r²SCAN", "program": "The DFT code and BoltzTraP2 26.3.1", "known_error": "In our tests on 28 metals, its plasma frequencies missed the measured ones by 13% in the median and were mostly too high, most of all in the magnets Fe and FeSn, at 1.7 and 2.6 times the measured."}, "notes": ["BoltzTraP2 interpolated the bands from 396 irreducible k-points. The sums over the Fermi surface are at 300 K, without spin–orbit coupling. The plasma frequency is Drude's, unscreened. All electrons are taken to have one mean free path λ, which isn't calculated. Correlations that make electrons heavier are left out."], "values": {"plasma_frequency_eV": 4.02, "rms_fermi_velocity_1e5_m_per_s": 3.97, "resistivity_times_mean_free_path_1e-16_ohm_m2": 12.3, "lowest_plasma_frequency_eV": 3.88, "highest_plasma_frequency_eV": 4.29, "resistivity_times_mean_free_path_along_best_axis_1e-16_ohm_m2": 10.7, "resistivity_times_mean_free_path_along_worst_axis_1e-16_ohm_m2": 13.3}, "structure": {"cell": {"a": 3.526, "c": 18.445}, "sites": [["Ti", "3a", 0, 0, 0], ["Ti", "3a", 0, 0, 0.19], ["P", "3a", 0, 0, 0.5952], ["Se", "3a", 0, 0, 0.4259]], "relaxed_in": "r²SCAN", "starting_structure": "a calculated one from the Alexandria database"}, "ground_state": {"method": "r²SCAN", "program": "dft", "energy_above_hull_meV_per_atom": 79, "magnetic_order": "none"}, "notes_on_the_results": {"notes": ["The plasma frequency is 3.88 eV in the ab plane and 4.29 along c, with a root mean square of 4.02. On their own k-mesh, these sums have 0.65 states per eV and atom at the Fermi level.", "The resistivity times λ is 13.3 × 10⁻¹⁶ Ω m² in the ab plane and 10.7 along c, with a harmonic mean of 12.3."]}, "run_times": {"this_property": ["r²SCAN single point with band energies, 3 runs (4 atoms, 864 k-points): from 13 s (bands at 396 k-points) to 16 s (bands at 320 k-points) on 4 vCPUs, summing to 44 s.", "BoltzTraP2, band interpolation and Boltzmann transport, 2 runs (4 atoms): 5 s (4 bands, 132 irreducible k-points) and 6 s (5 bands, 396 irreducible k-points) on 4 vCPUs (AMD EPYC).", "Together these used 3.7 vCPU-minutes."]}}